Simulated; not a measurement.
{"formula": "KNbH2Cl8", "space_group": "P-1", "property": "effective masses", "method": {"name": "r²SCAN+rVV10 without spin–orbit coupling or phonons, as the bare bands' conductivity masses, averaged over each edge's carriers at 300 K", "program": "The DFT code and BoltzTraP2 26.3.1"}, "notes": ["A carrier's mass is the harmonic mean over directions.", "The distance to the next band is the least at one k-point, among the states within 0.1 eV of the edge.", "Coordinates of k are in the reciprocal axes of the conventional cell.", "The remaining notes are on the crystal's structure and ground state.", "The gap of a halide in r²SCAN+rVV10 is typically 25 to 35% too narrow, by our tests."], "caution": "Some of these results are doubtful; see the notes after them.", "values": {"electron_mass_mₑ": 5.9, "electron_masses_by_direction_mₑ": {"along b": 3.7, "at 22° from a": 7.2, "at 20° from the normal to the ab plane": 10}, "electron_mass_within_layers_mₑ": 4.9, "electron_density_of_states_mass_mₑ": 8.5, "effective_density_of_conduction_states_at_300_K_per_cm3": 6.2e+20, "conduction_bottom_at": "zone-boundary point k = (0, 0, 0.5)", "distance_to_the_next_conduction_band_eV": 0.01, "hole_mass_mₑ": 6.7, "hole_masses_by_direction_mₑ": {"at 5° from [111]": 3.9, "at 19° from [1−1−1]": 9.5, "at 11° from [01−1]": 12}, "hole_mass_within_layers_mₑ": 6.9, "hole_density_of_states_mass_mₑ": 11, "effective_density_of_valence_states_at_300_K_per_cm3": 9e+20, "valence_top_at": "near k = (0.23, −0.28, 0.16)", "distance_to_the_next_valence_band_eV": 0.0}, "structure": {"cell": {"a": 6.384, "b": 6.96, "c": 6.593, "alpha": 91.58, "beta": 94.8, "gamma": 99.74}, "sites": [["K", "1a", 0, 0, 0], ["Nb", "1e", 0.5, 0.5, 0], ["H", "2i", 0.3633, 0.8156, 0.6257], ["Cl", "2i", 0.1912, 0.8892, 0.5829], ["Cl", "2i", 0.1689, 0.4145, 0.8066], ["Cl", "2i", 0.3958, 0.7866, 0.1242], ["Cl", "2i", 0.3566, 0.3266, 0.2798]], "relaxed_in": "r²SCAN+rVV10", "starting_structure": "a calculated one from the Alexandria database"}, "ground_state": {"method": "r²SCAN+rVV10", "program": "dft", "energy_above_hull_meV_per_atom": 8, "magnetic_order": "none"}, "notes_on_the_results": {"notes": ["The remaining notes are on the crystal's structure and ground state.", "The crystal's relaxation moved far from the starting structure."], "on_the_method": {"known_error": "We have no test on bands as narrow as its electrons' and holes', whose masses depend strongly on the functional, and whose real carriers often hop as small polarons."}}, "run_times": {"this_property": ["r²SCAN+rVV10 single point with band energies, 5 runs (12 atoms, 36 k-points): from 9 s (bands at 101 k-points) to 15 s (bands at 320 k-points) on 16 vCPUs, summing to 56 s.", "r²SCAN+rVV10 single point with band energies (12 atoms, 36 k-points, bands at 1 k-point): 7 s on 4 vCPUs (AMD EPYC).", "BoltzTraP2, band interpolation and Boltzmann transport (12 atoms, 10 bands, 488 irreducible k-points): 10 s on 4 vCPUs (AMD EPYC).", "Together these used 16 vCPU-minutes."]}}